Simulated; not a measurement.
{"formula": "Zn2TeSe", "space_group": "P-4m2", "property": "electric field gradients and quadrupole couplings", "method": {"name": "r²SCAN+rVV10", "program": "dft", "known_error": "In our tests on 74 crystals, 83 quadrupole couplings of various elements lay typically 10% from the measured ones, and within 25% four times in five, though small ones can be far off."}, "notes": ["The gradients are for atoms at rest. Vzz is the tensor's principal value of largest size. A coupling is the size of eQVzz/h, for the isotope's tabulated quadrupole moment Q (Stone, IAEA, INDC(NDS)-0833, 2021).", "Spin–orbit coupling is left out, which can move the gradients at and beside Te. In our tests it moved some heavy elements' by next to nothing, and Bi's in Bi₂Se₃ by over half.", "The remaining notes are on the crystal's structure and ground state.", "The gap in r²SCAN+rVV10 is typically 20 to 30% too narrow, by our tests.", "With spin–orbit coupling a gap in r²SCAN+rVV10 is usually too narrow, so it needn't be nearer the real one than the gap without."], "caution": "The crystal's structure or ground state is in some doubt; see the notes after the results.", "values": {"sites": {"Zn": {"Vzz_1e21_V_per_m2": 0.22, "asymmetry": 0.46, "Vzz_axis": "along c", "isotope": "67Zn", "quadrupole_coupling_size_MHz": 0.637, "highest_NQR_line_MHz": 0.184}, "Te": {"Vzz_1e21_V_per_m2": 6.32, "asymmetry": 0.0}, "Se": {"Vzz_1e21_V_per_m2": -4.55, "asymmetry": 0.0}}}, "structure": {"cell": {"a": 4.152, "c": 5.847}, "sites": [["Zn", "2g", 0, 0.5, 0.2686], ["Te", "1a", 0, 0, 0], ["Se", "1c", 0.5, 0.5, 0.5]], "relaxed_in": "r²SCAN+rVV10", "starting_structure": "a calculated one from the Open Quantum Materials Database"}, "ground_state": {"method": "r²SCAN+rVV10", "program": "dft", "energy_above_hull_meV_per_atom": 25, "magnetic_order": "none"}, "notes_on_the_results": {"notes": ["The remaining notes are on the crystal's structure and ground state.", "Another structure of this formula, one from Alexandria in space group I-42d, lies 11 meV per atom below the crystal."]}, "run_times": {"this_property": ["r²SCAN+rVV10 single point with electric field gradients (4 atoms, 392 k-points): 6 s on 4 vCPUs (AMD EPYC)."]}}